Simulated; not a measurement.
{"formula": "SrTiGe2O7", "space_group": "C2", "property": "phonon spectrum", "method": {"name": "harmonic phonons by finite displacements in r²SCAN", "program": "The DFT code for the forces and phonopy 4.13 for the dynamical matrices, with our own scripts for the force constants, their interpolation and the sums", "known_error": "In our tests of r²SCAN on insulators without moments, the highest optical frequency at Γ, without any longitudinal shift, was typically 1.3% from the measured one (91 crystals) and the entropy at 298 K 1.2% (62), with nine in ten within about 6 and 4%, but one soft polar mode was 30% too low. Those tests had phonopy's usual interpolation, and not this one, which hasn't been tested against measurement. It's least sure for the softest sound waves, which it can make too stiff or too soft, and so for the displacements, above all in layers, chains or molecules."}, "notes": ["The force constants are from frozen waves at 6 distinct wavevectors, on a superlattice that is at least 9 Å across.", "The LO–TO splitting is from Born charges and ε∞ found by perturbation theory with r²SCAN.", "The optical frequencies at Γ are without the shift of the longitudinal modes.", "On a superlattice under 10 Å across the displacements may be off by 5% or more, since it has few of the long waves on which they rest.", "The sums over the modes are given whether or not the crystal survives to each temperature, and leave out anharmonicity and thermal expansion.", "An instability between the calculated wavevectors could be missed, as could a weak one to a uniform strain.", "The Debye temperature is that of a Debye spectrum with the same mean frequency, and can lie far from the usual one, which rests on the sound waves.", "Wavevectors q are in the reciprocal axes of the conventional cell. After ≡ comes the shortest equivalent one.", "The remaining notes are on the crystal's structure and ground state.", "In a wide-gap oxide of Ti, V, Nb, Ta, Mo or W, the gap in r²SCAN is typically 0 to 15% below the measured edge of absorption, by our tests."], "values": {"has_imaginary_modes": false, "highest_frequency_cm-1": 909, "optical_frequencies_at_gamma_cm-1": [76, 115, 135, 159, 169, 183, 211, 217, 246, 262, 274, 289, 318, 328, 344, 345, 389, 394, 396, 420, 468, 515, 536, 696, 698, 712, 766, 797, 848, 873], "highest_longitudinal_frequency_at_gamma_cm-1": 894, "frequencies_at_zone_boundary_cm-1": {"q = (1/2, 1/2, 0)": [61, 78, 103, 115, 127, 143, 163, 181, 191, 207, 228, 246, 268, 277, 294, 319, 335, 348, 367, 374, 391, 402, 437, 472, 519, 581, 698, 704, 747, 793, 841, 866, 882], "q = (1, 0, 1/2) ≡ (0, 1, 1/2)": [66, 90, 91, 126, 131, 139, 171, 184, 193, 202, 221, 247, 259, 273, 276, 302, 305, 318, 344, 381, 417, 425, 476, 489, 492, 538, 675, 711, 758, 781, 832, 857, 876], "q = (1, 0, 0) ≡ (0, 1, 0)": [70, 99, 135, 137, 149, 150, 158, 172, 196, 196, 232, 258, 264, 279, 301, 309, 338, 353, 353, 387, 388, 416, 422, 495, 504, 561, 667, 723, 774, 787, 827, 866, 892], "q = (1/2, 1/2, 1/2)": [76, 98, 108, 113, 132, 145, 168, 178, 211, 217, 237, 243, 261, 276, 282, 301, 311, 332, 366, 375, 408, 420, 457, 472, 520, 529, 693, 701, 740, 767, 846, 861, 889], "q = (0, 0, 1/2)": [80, 104, 132, 138, 145, 149, 169, 182, 185, 204, 228, 240, 263, 284, 285, 308, 330, 348, 359, 382, 395, 415, 450, 468, 515, 530, 690, 714, 756, 761, 846, 857, 909]}, "dispersion_cm-1": {"(ζ, 0, 0)": {"ζ = 0": [0, 0, 0, 85, 115, 135, 162, 169, 185, 211, 221, 246, 273, 289, 305, 318, 344, 345, 387, 389, 394, 397, 422, 468, 535, 586, 696, 701, 739, 797, 848, 873, 876], "ζ = 1/2*": [76, 81, 96, 119, 140, 148, 152, 173, 185, 201, 218, 250, 267, 292, 306, 334, 335, 350, 367, 372, 387, 403, 425, 471, 519, 587, 681, 719, 744, 795, 837, 869, 882], "ζ = 1": [70, 99, 135, 137, 149, 150, 158, 172, 196, 196, 232, 258, 264, 279, 301, 309, 338, 353, 353, 387, 388, 416, 422, 495, 504, 561, 667, 723, 774, 787, 827, 866, 892]}, "(0, ζ, 0)": {"ζ = 0": [0, 0, 0, 76, 115, 137, 159, 170, 183, 216, 217, 252, 262, 274, 315, 328, 342, 344, 348, 394, 396, 416, 420, 515, 522, 536, 698, 712, 766, 794, 839, 848, 876], "ζ = 1/2*": [59, 73, 90, 101, 123, 150, 168, 175, 185, 213, 223, 258, 263, 282, 301, 322, 323, 350, 353, 391, 400, 414, 416, 507, 514, 548, 681, 721, 769, 790, 833, 856, 883], "ζ = 1": [70, 99, 135, 137, 149, 150, 158, 172, 196, 196, 232, 258, 264, 279, 301, 309, 338, 353, 353, 387, 388, 416, 422, 495, 504, 561, 667, 723, 774, 787, 827, 866, 892]}, "(0, 0, ζ)": {"ζ = 0": [0, 0, 0, 81, 118, 135, 165, 169, 183, 211, 241, 246, 265, 289, 318, 328, 342, 345, 360, 389, 394, 411, 427, 468, 516, 535, 696, 711, 740, 797, 848, 873, 889], "ζ = 1/4*": [65, 70, 89, 113, 130, 153, 158, 177, 183, 209, 226, 245, 267, 285, 300, 324, 337, 348, 367, 378, 391, 414, 441, 467, 515, 533, 692, 714, 745, 780, 849, 860, 903], "ζ = 1/2": [80, 104, 132, 138, 145, 149, 169, 182, 185, 204, 228, 240, 263, 284, 285, 308, 330, 348, 359, 382, 395, 415, 450, 468, 515, 530, 690, 714, 756, 761, 846, 857, 909]}}, "density_of_states": {"bin_width_cm-1": 50, "percent_of_modes": [0, 6, 10, 11, 8, 10, 9, 7, 7, 4, 5, 1, 0, 3, 5, 4, 3, 6, 0]}, "mean_frequency_cm-1": 386, "mean_frequency_by_element_cm-1": {"Sr": 150, "Ti": 313, "Ge": 298, "O": 456}, "debye_temperature_of_the_mean_frequency_K": 741, "widest_gap_cm-1": 77, "branch_groups": [{"branches": 26, "range_cm-1": [0, 590], "kinetic_energy_percent": {"O": 57, "Ge": 21, "Sr": 12, "Ti": 11}}, {"branches": 4, "range_cm-1": [667, 797], "kinetic_energy_percent": {"O": 88, "Ge": 12}}, {"branches": 3, "range_cm-1": [827, 909], "kinetic_energy_percent": {"O": 92}}], "zero_point_energy_meV_per_atom": 71.8, "vibrational_free_energy_meV_per_atom": {"50 K": 72, "100 K": 70, "200 K": 61, "298 K": 45, "600 K": -38, "1000 K": -204}, "vibrational_entropy_J_per_K_mol_atoms": {"50 K": 1.2, "100 K": 4.6, "200 K": 12.3, "298 K": 18.9, "600 K": 33.5, "1000 K": 45.5}, "isochoric_heat_capacity_J_per_K_mol_atoms": {"50 K": 2.7, "100 K": 7.7, "200 K": 14.6, "298 K": 18.4, "600 K": 22.8, "1000 K": 24.1}, "isochoric_specific_heat_at_298_K_J_per_g_K": 0.516, "mean_on_site_force_constant_N_per_m": {"Sr": 158, "Ti": 337, "Ge": 559, "O": 253}, "rms_displacement_along_one_axis_at_298_K_Å": {"Sr": 0.088, "Ti": 0.067, "Ge": 0.064, "O": 0.09}, "rms_displacement_along_one_axis_at_0_K_Å": {"Sr": 0.041, "Ti": 0.039, "Ge": 0.035, "O": 0.058}, "rms_displacement_by_axis_at_298_K_Å": {"Sr": {"a": 0.091, "b": 0.072, "c": 0.106}, "Ti": {"a": 0.064, "b": 0.068, "c": 0.066}, "Ge": {"a": 0.064, "b": 0.068, "c": 0.062}, "O": {"a": 0.092, "b": 0.087, "c": 0.092}}}, "structure": {"cell": {"a": 7.033, "b": 8.495, "c": 4.776, "beta": 98.83}, "sites": [["Sr", "2a", 0, 0, 0], ["Ti", "2a", 0, 0.5842, 0], ["Ge", "4c", 0.2214, 0.2637, 0.4328], ["O", "2b", 0, 0.1758, 0.5], ["O", "4c", 0.1222, 0.7705, 0.2539], ["O", "4c", 0.166, 0.4348, 0.2293], ["O", "4c", 0.2027, 0.6168, 0.7837]], "relaxed_in": "r²SCAN", "starting_structure": "a calculated one from the Alexandria database"}, "ground_state": {"method": "r²SCAN", "program": "dft", "energy_above_hull_meV_per_atom": 56, "magnetic_order": "none"}, "notes_on_the_results": {"notes": ["For the interpolation, each force constant, apart from the dipoles' part, which is summed by Ewald's method, is shared among its pair's periodic images, with weights that fall as the seventh power of their distance, and the shares are then adjusted to meet Born and Huang's conditions of rotational invariance and zero stress. That leaves the modes at the superlattice's own wavevectors as they were calculated.", "The zone's boundary is listed only where a wave doubles the cell. The softest mode there has 33% of its kinetic energy on O, 33% on Ge, 20% on Sr and 15% on Ti. O moves furthest.", "The dispersion's lines are in the reciprocal axes of the conventional cell, and run from Γ up to the wave that doubles the primitive cell. A point with * is interpolated, which is least sure for the lowest branches, and can make a real mode imaginary, or an imaginary one real. At ζ = 0 the longitudinal modes have their shift for that direction. On a superlattice under 10 Å across, a low mode with * can be off by half or more, as one was in our test of HfVGe."]}, "run_times": {"this_property": ["r²SCAN single point, 37 runs (11 atoms, 128 k-points): 17 to 24 s each on 4 vCPUs (AMD EPYC), summing to 13 min.", "r²SCAN single point, 118 runs (22 atoms): from 9 s to 17 s (both of those: 64 k-points) on 16 vCPUs (AMD EPYC), summing to 25 min.", "r²SCAN DFPT permittivity and Born charges with their ground state (11 atoms, 75 k-points, further k-points of its own for the field's response): 9 s on 16 vCPUs (AMD EPYC).", "phonopy, phonon spectrum and thermal properties from given force constants (11 atoms): 4 s on 4 vCPUs (AMD EPYC).", "phonopy, phonon spectrum and thermal properties from given force constants (11 atoms): 15 s on 1 vCPU (Intel Xeon).", "phonopy, phonon density of states from given force constants (11 atoms): 5 s on 1 vCPU (Intel Xeon).", "phonopy, phonon dispersion from given force constants (11 atoms): 1 s on 1 vCPU (Intel Xeon).", "Together these used 7.5 vCPU-hours."]}}